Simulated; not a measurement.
{"material": "amorphous SiO₂/largely crystalline HfO₂ with an oxide layer of 75% Ti and 25% Mo", "family": "dipole layers between amorphous silica and largely crystalline hafnia", "design": {"dopant": "Ti", "codopant": "Mo", "share": 25}, "added_cations_1e14_per_cm2": {"Mo": 1.81, "Ti": 5.44}, "method": "Learned potentials made this structure. NEP89 quenched the two films, and PET-MAD relaxed them, and then, with every mass set to 25 u, melted the middle of the stack at 5000 K, held it at 3200 K for 4.5 ps, cooled it to 1400 K in 9 ps and then to 100 K, and relaxed it. r²SCAN at 500 eV (PAW, Γ point, dipole correction) then relaxed it for up to 12 steps, towards 0.12 eV/Å. Atoms tagged 0 stayed where the potentials put them, and those tagged 2 moved as one body. The undoped stacks' and crystalline oxides' values were calculated beforehand in the DFT code, with the same PAW files. A threshold shift is the vacuum step of a blank, which is the same stack with a layer of HfO₂, less this stack's.", "check_against_measurements": "This method missed its check: for six elements, differences between mean shifts were 0.32 V off, where 0.25 was allowed and predicting no change gives 0.44. That supports a large change's direction, and not its size. The other quantities are unchecked. No measured shift was compared for Mo. Measured with Ti alone, in other stacks: about +0.25 V for 1 nm of its oxide (Maeng et al., Applied Physics Letters 96, 082905, 2010).", "limits": "There is no silicon channel, gate metal or fixed charge, and the layer was put at the interface by hand. The potentials have no explicit long-range electrostatics. PET-MAD's energies favour large dipoles more than r²SCAN's do, so it probably exaggerates differences between layers. The slab's free faces can set its gap. The melt's height is fixed by an assumed volume for each oxide, which the added thickness mostly repeats.", "note": "This is one small glass. Its step scatters from glass to glass by 0.6 to 1.2 V, depending on the layer, so only the mean of many is a prediction. A state's shares are as the DFT code divides it among the atoms, and another division would give other shares.", "zero_of_the_shifts": "The blank only adds HfO₂ to HfO₂, which should shift nothing, yet its vacuum step lies 0.26 ± 0.05 V from that of the stack with no layer, for an unknown cause. So the zero of these shifts is unsure by about that much, and those from the blank were mostly more negative than the measured ones. This layer's mean shift is negative from the blank and positive from the stack with no layer, so the calculation doesn't show which way it moves a threshold.", "threshold_shift_of_all_cells_V": {"mean": -0.128, "standard_error": 0.061, "cells": 125, "mean_from_the_stack_with_no_layer": 0.131}, "left_out_of_the_mean_because": "the gap was under 0.2 eV", "r2SCAN": {"vacuum_step_hafnia_less_silica_eV": -2.476, "slab_gap_eV": 0.039, "highest_filled_state_shares": {"O": 0.94, "Si": 0.06, "Hf": 0.0, "Ti": 0.0, "Mo": 0.0}, "lowest_empty_state_shares": {"O": 0.39, "Si": 0.01, "Hf": 0.01, "Ti": 0.09, "Mo": 0.5}, "threshold_shift_V": 0.916, "largest_force_left_eV_per_angstrom": 0.088, "dopants": {"Mo": {"effective_coordination_number": 4.09, "oxygen_bond_angstrom": 1.808, "share_of_its_oxygens_on_Si": 0.22, "share_of_its_oxygens_on_Hf": 0.56}, "Ti": {"effective_coordination_number": 4.34, "oxygen_bond_angstrom": 1.875, "share_of_its_oxygens_on_Si": 0.32, "share_of_its_oxygens_on_Hf": 0.68}}, "Si_O_Si_bridges": 42, "oxygens_on_one_Si": 12, "O_O_bonds": 0}, "structure_from_the_learned_potentials": {"cell_angstrom": [10.5, 10.5, 29.0], "elements": "O O Si O O O O Si Si O O Si O O O Si O O Si Si Si O O Si O O O Si O O Si Si O O O O O Si Si O O O Si Si O O Si O O Si O O O O O O O O O Si O Si Si O O O O Si Si O O Si O Hf O Hf O Hf Hf O O Hf Hf O O O O Hf O O O O O O O Hf O Hf O Hf O Hf O O Hf O O Hf O O O Hf O Hf O O O O O Hf O O O Hf O O O O Hf Hf O Hf Hf Hf O O O Hf O O O O O Hf Ti O O Ti O O O O O Mo O O Ti O O O O O Ti Ti Mo O O Ti O O", "tags": "01110100010100111001001000001100110001001010111011101010000110101111011111221112112122221122211211111212211122222222111112111212122112122221122211111111111111111111111111", "positions_angstrom": [[2.293, 9.936, 7.06], [7.831, 0.553, 9.932], [4.205, 7.782, 11.394], [3.048, 2.737, 6.897], [10.026, 10.475, 7.265], [9.149, 6.176, 11.674], [7.614, 9.796, 5.956], [3.198, 8.731, 6.465], [0.568, 2.601, 8.533], [5.653, 0.123, 16.047], [9.346, 1.275, 5.168], [4.05, 1.517, 10.677], [1.461, 1.271, 8.54], [9.196, 4.045, 5.299], [7.921, 8.492, 12.433], [5.95, 6.113, 9.673], [4.106, 0.01, 17.889], [6.15, 9.936, 8.112], [1.002, 10.329, 7.959], [6.151, 3.461, 11.538], [3.392, 6.002, 7.341], [3.493, 7.612, 7.618], [9.174, 4.004, 13.682], [0.441, 7.893, 5.665], [5.853, 1.203, 6.15], [0.282, 7.858, 7.306], [1.754, 5.787, 7.408], [6.083, 5.442, 6.607], [7.164, 6.961, 10.345], [5.132, 0.362, 10.315], [0.398, 6.431, 8.117], [9.341, 2.633, 6.088], [5.842, 4.749, 10.616], [6.65, 3.441, 13.171], [2.081, 8.043, 5.393], [0.166, 2.857, 6.991], [4.703, 9.292, 5.984], [3.042, 3.357, 8.336], [6.062, 10.117, 6.495], [10.09, 9.16, 5.084], [7.544, 1.877, 15.249], [6.029, 2.026, 8.611], [0.994, 8.557, 13.137], [9.2, 10.286, 5.86], [1.04, 9.577, 9.435], [1.553, 3.738, 9.051], [1.891, 9.845, 10.794], [9.614, 5.577, 7.521], [9.564, 1.785, 11.854], [6.361, 2.053, 14.155], [9.723, 2.459, 9.441], [6.267, 6.156, 8.05], [3.856, 6.831, 12.67], [4.55, 5.86, 6.14], [2.691, 0.739, 11.119], [10.116, 6.56, 5.153], [7.469, 5.895, 5.834], [5.995, 3.833, 6.611], [8.076, 2.392, 7.068], [6.319, 0.553, 9.254], [2.917, 8.62, 10.926], [9.087, 5.544, 5.945], [8.632, 1.864, 10.442], [3.85, 4.76, 8.311], [0.839, 9.716, 12.038], [0.887, 7.114, 12.388], [4.622, 6.942, 10.08], [0.196, 6.135, 11.304], [6.465, 2.39, 7.093], [7.512, 2.929, 10.844], [0.457, 6.471, 9.745], [7.776, 7.016, 11.826], [7.034, 7.043, 19.68], [8.1, 1.8, 19.896], [4.601, 0.576, 21.907], [8.093, 1.838, 23.486], [3.599, 5.887, 15.342], [10.316, 5.624, 16.96], [4.642, 3.345, 19.5], [6.339, 2.989, 23.915], [5.345, 8.787, 11.972], [1.519, 9.127, 16.152], [9.839, 4.424, 22.383], [2.913, 4.346, 20.266], [4.6, 5.826, 21.901], [9.846, 0.547, 23.86], [1.09, 0.581, 21.902], [4.595, 7.085, 23.483], [4.848, 2.744, 17.578], [5.438, 8.26, 14.588], [9.849, 8.239, 23.913], [8.097, 8.554, 22.099], [4.598, 8.553, 22.094], [6.194, 4.664, 20.29], [6.289, 4.876, 15.549], [4.594, 1.838, 23.486], [9.165, 9.057, 16.968], [5.132, 6.48, 19.782], [1.189, 9.763, 17.953], [4.465, 4.418, 16.307], [4.653, 5.22, 18.256], [1.091, 1.838, 23.484], [9.74, 9.593, 20.132], [1.09, 3.305, 22.093], [1.092, 7.089, 23.479], [2.732, 9.849, 20.313], [1.075, 4.903, 18.245], [1.075, 3.6, 19.673], [6.35, 0.548, 23.857], [4.593, 3.3, 22.091], [2.843, 5.796, 23.845], [9.846, 9.676, 22.386], [8.089, 5.831, 21.902], [2.842, 4.419, 22.38], [8.091, 3.304, 22.095], [1.085, 5.829, 21.9], [2.774, 3.122, 16.1], [3.258, 1.869, 19.725], [8.026, 3.531, 18.95], [7.681, 0.165, 16.372], [8.933, 6.092, 18.289], [2.843, 8.236, 23.911], [7.828, 9.323, 14.846], [4.496, 0.263, 19.852], [10.202, 1.89, 19.992], [6.344, 5.796, 23.859], [9.877, 4.581, 20.329], [6.343, 8.238, 23.916], [4.039, 1.379, 16.305], [6.349, 9.671, 22.388], [8.101, 0.58, 21.904], [0.913, 0.17, 19.654], [7.891, 8.896, 19.172], [6.342, 4.423, 22.385], [10.118, 1.111, 16.024], [9.841, 2.99, 23.913], [2.843, 0.547, 23.853], [8.095, 7.086, 23.487], [2.842, 2.988, 23.911], [4.859, 2.495, 11.726], [8.022, 0.52, 18.4], [1.096, 8.556, 22.089], [9.84, 5.797, 23.855], [2.846, 9.672, 22.386], [7.542, 5.121, 14.351], [1.155, 2.119, 18.043], [0.613, 4.553, 11.704], [6.444, 9.294, 13.324], [5.977, 1.863, 19.969], [0.076, 3.788, 16.02], [8.73, 6.264, 15.327], [3.386, 8.427, 16.268], [2.187, 0.654, 15.749], [0.944, 2.225, 16.262], [4.58, 8.086, 18.774], [3.709, 2.508, 9.519], [3.834, 7.412, 14.412], [6.768, 8.882, 17.489], [10.479, 8.918, 14.38], [4.964, 2.512, 14.875], [0.541, 7.309, 16.297], [0.984, 2.535, 13.819], [4.913, 8.988, 17.184], [8.196, 5.193, 19.688], [10.364, 3.203, 12.723], [6.981, 6.142, 12.993], [6.295, 0.66, 13.299], [9.129, 8.158, 15.45], [2.347, 8.599, 14.032], [6.403, 9.718, 20.234]]}, "structure_after_r2SCAN": {"cell_angstrom": [10.5, 10.5, 29.0], "elements": "O O Si O O O O Si Si O O Si O O O Si O O Si Si Si O O Si O O O Si O O Si Si O O O O O Si Si O O O Si Si O O Si O O Si O O O O O O O O O Si O Si Si O O O O Si Si O O Si O Hf O Hf O Hf Hf O O Hf Hf O O O O Hf O O O O O O O Hf O Hf O Hf O Hf O O Hf O O Hf O O O Hf O Hf O O O O O Hf O O O Hf O O O O Hf Hf O Hf Hf Hf O O O Hf O O O O O Hf Ti O O Ti O O O O O Mo O O Ti O O O O O Ti Ti Mo O O Ti O O", "tags": "01110100010100111001001000001100110001001010111011101010000110101111011111221112112122221122211211111212211122222222111112111212122112122221122211111111111111111111111111", "positions_angstrom": [[2.293, 9.936, 7.06], [7.799, 0.548, 9.953], [4.18, 7.789, 11.323], [3.022, 2.776, 6.841], [10.026, 10.475, 7.265], [9.101, 6.109, 11.623], [7.614, 9.796, 5.956], [3.198, 8.731, 6.465], [0.568, 2.601, 8.533], [5.595, 0.094, 15.924], [9.346, 1.275, 5.168], [4.016, 1.521, 10.634], [1.461, 1.271, 8.54], [9.196, 4.045, 5.299], [7.929, 8.447, 12.417], [5.92, 6.121, 9.647], [4.014, -0.029, 17.725], [6.15, 9.936, 8.112], [1.002, 10.329, 7.959], [6.118, 3.465, 11.473], [3.392, 6.002, 7.341], [3.493, 7.612, 7.618], [9.122, 3.999, 13.654], [0.441, 7.893, 5.665], [5.853, 1.203, 6.15], [0.282, 7.858, 7.306], [1.754, 5.787, 7.408], [6.083, 5.442, 6.607], [7.125, 6.979, 10.322], [5.1, 0.357, 10.3], [0.398, 6.431, 8.117], [9.341, 2.633, 6.088], [5.801, 4.776, 10.6], [6.62, 3.427, 13.104], [2.081, 8.043, 5.393], [0.166, 2.857, 6.991], [4.703, 9.292, 5.984], [3.033, 3.356, 8.275], [6.062, 10.117, 6.495], [10.09, 9.16, 5.084], [7.472, 1.891, 15.182], [6.029, 2.026, 8.611], [0.946, 8.543, 13.085], [9.2, 10.286, 5.86], [1.016, 9.569, 9.423], [1.556, 3.734, 9.048], [1.862, 9.865, 10.775], [9.614, 5.577, 7.521], [9.473, 1.761, 11.859], [6.312, 2.043, 14.061], [9.722, 2.451, 9.448], [6.267, 6.156, 8.05], [3.83, 6.807, 12.572], [4.55, 5.86, 6.14], [2.66, 0.754, 11.114], [10.116, 6.56, 5.153], [7.469, 5.895, 5.834], [5.995, 3.833, 6.611], [8.076, 2.392, 7.068], [6.3, 0.552, 9.252], [2.895, 8.646, 10.912], [9.087, 5.544, 5.945], [8.601, 1.873, 10.421], [3.85, 4.76, 8.311], [0.801, 9.718, 12.009], [0.806, 7.093, 12.372], [4.594, 6.966, 10.009], [0.159, 6.086, 11.285], [6.465, 2.39, 7.093], [7.488, 2.967, 10.776], [0.445, 6.461, 9.743], [7.753, 6.983, 11.788], [6.945, 6.982, 19.497], [7.992, 1.738, 19.774], [4.51, 0.534, 21.748], [8.002, 1.796, 23.326], [3.551, 5.806, 15.179], [10.245, 5.553, 16.816], [4.549, 3.29, 19.355], [6.248, 2.947, 23.755], [5.35, 8.755, 11.908], [1.5, 9.044, 16.057], [9.748, 4.381, 22.224], [2.821, 4.294, 20.114], [4.509, 5.784, 21.742], [9.755, 0.505, 23.701], [0.998, 0.539, 21.743], [4.504, 7.043, 23.324], [4.755, 2.688, 17.447], [5.406, 8.241, 14.513], [9.757, 8.196, 23.753], [8.005, 8.512, 21.94], [4.507, 8.51, 21.935], [6.091, 4.624, 20.136], [6.255, 4.823, 15.474], [4.503, 1.796, 23.326], [9.093, 8.967, 16.943], [5.033, 6.445, 19.598], [1.131, 9.712, 17.833], [4.408, 4.353, 16.16], [4.563, 5.182, 18.091], [0.999, 1.796, 23.325], [9.656, 9.559, 19.987], [0.999, 3.263, 21.934], [1.001, 7.047, 23.32], [2.649, 9.799, 20.164], [0.996, 4.846, 18.114], [0.987, 3.542, 19.525], [6.258, 0.505, 23.698], [4.502, 3.258, 21.932], [2.751, 5.754, 23.686], [9.755, 9.633, 22.227], [7.998, 5.789, 21.743], [2.75, 4.377, 22.221], [7.999, 3.262, 21.936], [0.993, 5.787, 21.74], [2.682, 3.051, 15.979], [3.171, 1.809, 19.573], [7.928, 3.468, 18.816], [7.642, 0.169, 16.256], [8.857, 6.011, 18.128], [2.752, 8.194, 23.752], [7.815, 9.314, 14.775], [4.411, 0.183, 19.684], [10.089, 1.85, 19.864], [6.252, 5.754, 23.7], [9.786, 4.537, 20.172], [6.252, 8.195, 23.757], [3.946, 1.346, 16.164], [6.258, 9.629, 22.229], [8.01, 0.538, 21.745], [0.836, 0.147, 19.503], [7.828, 8.842, 19.011], [6.25, 4.38, 22.226], [9.979, 1.023, 15.945], [9.75, 2.948, 23.753], [2.752, 0.504, 23.694], [8.004, 7.044, 23.328], [2.751, 2.945, 23.752], [4.827, 2.505, 11.68], [7.93, 0.472, 18.272], [1.004, 8.513, 21.93], [9.748, 5.755, 23.696], [2.755, 9.629, 22.227], [7.505, 5.075, 14.269], [1.063, 2.041, 17.917], [0.589, 4.524, 11.707], [6.437, 9.276, 13.26], [5.882, 1.815, 19.827], [-0.022, 3.692, 15.958], [8.692, 6.238, 15.234], [3.351, 8.306, 16.171], [2.09, 0.575, 15.629], [0.841, 2.118, 16.12], [4.544, 8.103, 18.651], [3.694, 2.487, 9.46], [3.808, 7.363, 14.311], [6.71, 8.825, 17.331], [10.455, 8.899, 14.352], [4.897, 2.488, 14.758], [0.498, 7.244, 16.22], [0.923, 2.46, 13.809], [4.882, 8.972, 17.006], [8.102, 5.134, 19.526], [10.317, 3.167, 12.707], [6.926, 6.122, 12.94], [6.281, 0.646, 13.215], [9.077, 8.116, 15.401], [2.319, 8.56, 13.952], [6.338, 9.677, 20.085]]}, "run_times": ["melt and quench of 2 cells with the learned potential PET-MAD, 64 runs (170 atoms): 2,052 to 5,872 s each on 4 vCPUs (AMD EPYC, Intel Xeon).", "r²SCAN relaxation, 127 runs (170 atoms): 117 to 719 s each on 16 vCPUs (AMD EPYC, Intel Xeon).", "HSE06 single point, 4 runs (170 atoms): 478 to 1,026 s each on 16 vCPUs (AMD EPYC, Intel Xeon)."]}